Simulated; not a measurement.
{"formula": "Pd5Zn", "space_group": "R32", "property": "relaxed structure and formation energy", "method": {"name": "r²SCAN", "program": "dft", "known_error": "On alloys and other crystals with few anions or none in our tests, it missed measured formation enthalpies by 0.05 eV per atom and volumes by 1.5% on average. Its competing phases and elements may have used any of our builds. Put on one zero, their energies agreed within 0.13 meV per atom in nine of ten, but about one magnetic run in fifty ended in another state."}, "notes": ["A learned potential took the relaxation's first steps, and DFT finished it. No distortion of lower symmetry was looked for, except any that an order of spins or orbitals brings, so the crystal may be unstable against one.", "The hull is built from a list of measured and predicted phases of these elements, in the same method. Most of those were relaxed by a learned potential and then loosely by DFT, which in a few left the potential's cell as it was.", "In our tests the cohesive energies of 22 transition metals missed by 0.4 eV per atom on average, and a compound carries its elements' errors in proportion.", "The states at the Fermi level are averaged over about 0.1 eV.", "A label such as Pd1 counts that element's sites, in the structure's order.", "The formation energy is relative to fcc Pd (ferromagnetic in r²SCAN, unlike the real metal; the moments lower that metal by about 10 meV per Pd atom) and hcp Zn."], "structure": {"cell": {"a": 4.74, "c": 13.605}, "sites": [["Pd", "6c", 0, 0, 0.1667], ["Pd", "9d", 0.3353, 0, 0], ["Zn", "3b", 0, 0, 0.5]], "relaxed_in": "r²SCAN", "before_relaxation": {"source": "a calculated one from the Alexandria database", "space_group": "R32", "cell": {"a": 4.789, "c": 13.737}, "sites": [["Pd", "6c", 0, 0, 0.1668], ["Pd", "9d", 0.3347, 0, 0], ["Zn", "3b", 0, 0, 0.5]]}}, "values": {"formation_energy_eV_per_atom": -0.208, "energy_above_hull_meV_per_atom": 36, "cohesive_energy_eV_per_atom": 3.87, "band_gap_eV": 0.0, "states_at_fermi_level_per_eV_per_atom": 1.35, "unenhanced_sommerfeld_coefficient_mJ_per_K2_per_mol_of_atoms": 3.19, "density_g_per_cm3": 11.24, "volume_Å3_per_atom": 14.71, "magnetic_order": "none", "dimensions_of_bonding": 3, "is_polar": false, "nearest_neighbours_Å": {"Pd–Pd": 2.73, "Pd–Zn": 2.74}, "neighbours": {"Pd1": "3 Zn at 2.74 Å and 9 Pd (3 at 2.74, 3 at 2.76 and 3 at 2.77 Å) [anticuboctahedron]", "Pd2": "10 Pd at 2.73 to 2.77 Å and 2 Zn at 2.76 Å [anticuboctahedron]", "Zn": "12 Pd (6 at 2.74 and 6 at 2.76 Å) [anticuboctahedron]"}, "lowest_mixture_of_other_formulas": [{"formula": "Pd8Zn", "space_group": "I4/mmm", "share_of_atoms": 0.75, "formation_energy_eV_per_atom": -0.166, "structure_is_from": "OQMD"}, {"formula": "Pd2Zn", "space_group": "Pnma", "share_of_atoms": 0.25, "formation_energy_eV_per_atom": -0.48, "structure_is_from": "the Materials Project"}], "energy_above_that_mixture_meV_per_atom": 36}, "notes_on_the_results": {"notes": ["Another structure of this formula, one from OQMD in space group Cmmm, lies 32 meV per atom below the crystal. That structure has a formation energy of −0.240 eV per atom and 14.6 Å³ per atom, and is listed with 6 atoms in its primitive cell. On its own mesh of k-points, that structure's gap is zero in r²SCAN.", "The relaxed crystal is itself among the listed phases, one built by analogy with a form of MgPd₅.", "Weak moments appear on a coarse mesh of k-points, but the finest leaves only a net 0.11 μB in its cell of 6 atoms, which counts as a trace."]}, "run_times": {"relaxation_and_ground_state": ["The learned potential PET-MAD, first guess at the structure, which DFT may not use (6 atoms): 16 s on 4 vCPUs (AMD EPYC).", "r²SCAN single point, 11 runs: from 6 s (6 atoms, 100 k-points, spin-polarised) to 51 s (6 atoms, 11×11×11 k-mesh, spin-polarised) on 4 vCPUs (Intel Xeon), summing to 3.5 min.", "r²SCAN single point (6 atoms, 432 k-points, spin-polarised, light settings): 29 s on 16 vCPUs (Intel Xeon).", "r²SCAN relaxation, 4 runs (6 atoms, 4 steps): from 13 s (448 k-points, spin-polarised) to 32 s (11×11×11 k-mesh, spin-polarised) on 16 vCPUs (Intel Xeon), summing to 89 s.", "r²SCAN single point with band energies (6 atoms, 675 k-points, bands at 288 k-points): 57 s on 4 vCPUs (Intel Xeon).", "Together these used 50 vCPU-minutes."]}}